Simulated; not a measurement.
{"formula": "BaAg(SeO4)2", "space_group": "P-1", "property": "magnetic ordering temperature, exchange couplings and magnons", "method": {"name": "r²SCAN fit to collinear orders' energies, with a classical Monte Carlo", "program": "The DFT code and UppASD 6.0.2", "known_error": "Our tests had too few crystals with such spins to give its error."}, "notes": ["These values belong to the calculated collinear order, which may well not be the real one, and another order would have others.", "The couplings are from the energies of collinear orders, with the relaxed crystal held. 21 runs were made, in cells of up to 48 atoms. The k-meshes have 30 to 60 points.", "The magnons are from linear spin-wave theory without anisotropy.", "The Curie–Weiss temperature is much rougher than an ordering temperature, and can have the wrong sign where couplings compete.", "A coupling's neighbours are the number of such pairs that an atom of its first site has, on average.", "With the same couplings, quantum spins S would have mean-field and Curie–Weiss temperatures (S + 1)/S times as large as these classical ones.", "The remaining notes are on the crystal's structure and ground state.", "r²SCAN can choose the wrong magnetic order, or give one to a crystal that really has none."], "caution": "The crystal's structure or ground state is in some doubt; see the notes after the results.", "structure": {"cell": {"a": 5.097, "b": 5.126, "c": 8.134, "alpha": 87.09, "beta": 72.43, "gamma": 61.32}, "sites": [["Ag", "1a", 0, 0, 0], ["Ba", "1g", 0, 0.5, 0.5], ["Se", "2i", 0.4825, 0.7684, 0.2409], ["O", "2i", 0.1607, 0.2617, 0.8198], ["O", "2i", 0.2298, 0.0632, 0.1695], ["O", "2i", 0.354, 0.8341, 0.4548], ["O", "2i", 0.4935, 0.4593, 0.1896]], "relaxed_in": "r²SCAN", "starting_structure": "a calculated one from the Alexandria database"}, "values": {"neel_temperature_K": 2.6, "mean_field_temperature_K": 4.0, "curie_weiss_temperature_K": -2.9, "model_keeps_the_order": true, "magnon_bandwidth_meV": 2.5, "fastest_magnon_speed_km_per_s": 1.4, "slowest_magnon_speed_km_per_s": 0.43, "mean_spins_with_what_they_induce_μB": {"Ag": 1.0}, "chief_couplings": [{"pair": "Ag–Ag", "distance_Å": 5.1, "neighbours": 2, "spins": "parallel", "J_meV": 0.08}, {"pair": "Ag–Ag", "distance_Å": 5.13, "neighbours": 2, "spins": "opposed", "J_meV": -0.08}, {"pair": "Ag–Ag", "distance_Å": 5.21, "neighbours": 2, "spins": "opposed", "J_meV": -0.31}, {"pair": "Ag–Ag", "distance_Å": 8.13, "neighbours": 2, "spins": "parallel", "J_meV": -0.02}, {"pair": "Ag–Ag", "distance_Å": 8.19, "neighbours": 2, "spins": "parallel", "J_meV": 0.01}, {"pair": "Ag–Ag", "distance_Å": 8.52, "neighbours": 2, "spins": "opposed", "J_meV": 0.01}, {"pair": "Ag–Ag", "distance_Å": 9.0, "neighbours": 2, "spins": "parallel", "J_meV": 0.0}, {"pair": "Ag–Ag", "distance_Å": 9.39, "neighbours": 2, "spins": "opposed", "J_meV": -0.06}]}, "ground_state": {"method": "r²SCAN", "program": "dft", "energy_above_hull_meV_per_atom": 46, "magnetic_order": "antiferromagnetic", "kind_of_order_is_decided_in_this_method": false}, "notes_on_the_results": {"notes": ["They are fitted to E = −Σ J e·e over pairs of unit vectors, so a positive J favours parallel spins. There are 8 couplings, out to 9.4 Å, which take in those of longer bonds. The fit has no separate term for 2 bonds within that reach, the shortest at 8.79 Å, so their couplings are either missing or taken in by others. The fit misses the energies by 0.00 meV per spin, where those energies span 0.90 meV per spin. Divalent silver is like divalent copper, for which KCuF₃ came out over four times too warm, and it has hardly been tested here.", "All of one atom's couplings add up to: Ag +1.04 meV. In such a sum each counts as positive where it favours this order. In the model, parallel spins lie 0.89 meV per spin above this order, with the structure held.", "In the model this order is stable against every small turn, so no spiral, canting or other order lies lower.", "The remaining notes are on the crystal's structure and ground state.", "The crystal's relaxation began in space group R-3 with 12 atoms in the primitive cell, and didn't keep that symmetry.", "The magnetic order is undecided, since the lowest states are too close to rank with confidence.", "Without a U, the gap in r²SCAN of a compound with moments on an open d shell can be several times too narrow."]}, "run_times": {"this_property": ["r²SCAN single point, 21 runs (spin-polarised): from 14 s (24 atoms, 60 k-points) to 41 s (48 atoms, 36 k-points) on 16 vCPUs (AMD EPYC), summing to 10 min.", "UppASD, classical Heisenberg Monte Carlo temperature scan with the model's ground state and spin waves (2 spins and 16 couplings per cell, supercells of some thousands of spins): 16 s on 16 vCPUs (Intel Xeon).", "Together these used 2.8 vCPU-hours."]}}